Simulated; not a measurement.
{"fragment": "cyclo[CCHCH2CHCCHCH2CH]", "formula": "C8H8", "face": "Pt(111)", "about": "Part of a network of reactions for the thermal atomic layer deposition of Pt on itself. The slab was cut from the crystal at rev-vdW-DF2's lattice (a = 3.954 Å), and is 6.8 Å thick, with its lowest 50% of atoms held. In rev-vdW-DF2's tests of this slab with Cl, CO and an adatom, a finer k-mesh than the energies' moved an energy of adsorption by up to 0.02 eV (1.5%), a wider cell (where the site was the same) by 0.03 eV (1.7%), and more held layers by 0.04 eV (2.7%), where the percentages are of those energies' mean size.", "method": "Plane-wave PAW DFT. rev-vdW-DF2 made the structures and vibrations, from starts that learned potentials proposed, and r²SCAN+rVV10, optB88-vdW and RPBE are single points on those structures. optB88-vdW is close kin to rev-vdW-DF2, so their agreement shows little, and RPBE has no dispersion, so it binds large fragments too weakly. A star marks what is adsorbed. Each fragment is alone in its cell on a clean face, where a film that grows is crowded and rough. Energies are electronic, with no zero-point energy unless they say so. The slab is Pt76, with its lowest 38 atoms held, in a cell of 1.29 nm² by 25 Å, with a dipole correction. Its k-mesh is 2×2 shifted for structures and 3×3 shifted for energies, which are extrapolated from a Gaussian smearing of 0.2 eV. Each energy had a search for lower electronic states. rev-vdW-DF2's also tested for a magnet, and the other methods have spin only where it found one. Free molecules and solids were relaxed in rev-vdW-DF2 too, in cells and meshes of their own, and each method has one cutoff for them and the slab. Atoms count as bonded within 1.22 times the sum of their covalent radii plus 0.1 Å, and hollows of different stacking aren't told apart. Wavenumbers are with the slab held still, so by the reduced mass the stretch of a bond to one of its atoms is too low, by up to about half where that atom is much the lighter.", "search": "The learned potential PET-MAD relaxed 112 starts, which were made by docking it at random sites. It then tried 96 changes to the lowest. Another learned potential relaxed 144 more starts. DFT relaxed 2 of the proposed structures.", "known_errors": ["Against 9 binding energies of H, O and small molecules on Ru, Rh and Ir, derived from measurements, the mean absolute error was 0.33 eV (29% of the mean size) in rev-vdW-DF2, 0.49 (43%) in r²SCAN+rVV10, 0.33 (29%) in optB88-vdW and 0.29 (25%) in RPBE. In rev-vdW-DF2, all of them were too strong. RPBE's error is mostly that of NH₃ and two alkanes, which it binds too weakly or not at all. In rev-vdW-DF2, 7 differences between them of over 0.2 eV (0.61 on average) were 25% off, and 100% had the right sign. So rev-vdW-DF2 missed our pass mark (0.2 eV and 25%, with differences under 50% off and 85% right in sign). Trends between faces are barely tested. No measured case had a halogen, a precursor or a large ligand, or was on Mo or a compound.", "A random 75 early fragments were searched again, about three times as hard and from another seed. In rev-vdW-DF2 that found a state over 0.1 eV lower (3% of a mean formation energy) in 6 of them, by at most 0.8 eV. The larger ones among them had had about 50 to 65 starts on PET-MAD, where later ones have 112."], "first_starts_that_became_something_else_on_PET-MAD": {"[CH]1[CH2][CH][C]2[CH][CH2][CH][C]12*": 11, "cyclo[CCCH2CHCCHCH2CH]* + H*": 5}, "formation_energy_eV": {"reaction": "8 CH4(g) → cyclo[CCHCH2CHCCHCH2CH]* + 12 H2(g)", "rev-vdW-DF2": 7.19, "r²SCAN+rVV10": 7.86, "optB88-vdW": 7.39, "RPBE": 10.38, "range": "3.19 eV, 39% of their mean size (0.67 eV without RPBE)", "signs": "agree"}, "in_rev-vdW-DF2": {"bonded": "C to 2 Pt (×2); C to 1 Pt (×4)", "bonds_to_the_slab_Å": {"C1–Pt(s)": [2.03, 2.11], "C2–Pt(s)": [2.14], "C7–Pt(s)": [2.14], "C9–Pt(s)": [2.03, 2.11], "C10–Pt(s)": [2.14], "C15–Pt(s)": [2.14]}, "own_bonds_Å": {"C1–C2": 1.49, "C2–C4": 1.53, "C4–C7": 1.53, "C7–C9": 1.49, "C9–C10": 1.49, "C10–C12": 1.53, "C1–C15": 1.49, "C12–C15": 1.53}, "bader_charge_e": -0.01, "bader_charges_e": {"C1": -0.15, "C2": -0.02, "C4": 0.05, "C7": -0.02, "C9": -0.15, "C10": -0.02, "C12": 0.05, "C15": -0.02}, "work_function_eV": {"clean": 5.95, "with_it": 4.76}, "d_band_centre_of_the_bonded_atoms_when_clean_eV": -2.18, "largest_move_of_a_slab_atom_Å": 0.2, "wavenumbers_cm-1": "200 223 229 285 305 358 388 397 427 429 476 500 571 656 672 685 791 808 838 857 870 904 932 938 969 977 978 1040 1115 1134 1141 1155 1178 1191 1256 1258 1304 1309 1391 1410 2837 2844 2951 2952 2952 2954 2984 2984", "poses_and_their_eV_above_it_on_the_structures_mesh": [["C to 2 Pt (×2); C to 1 Pt (×4)", 0.0], ["C to 2 Pt (×2); C to 1 Pt (×4)", 1.06]], "structure_Å": "C1 0.00 0.00 1.49; C2 -1.39 -0.02 2.04; H3 -1.60 -0.93 2.61; C4 -1.86 1.23 2.79; H5 -2.92 1.11 3.04; H6 -1.31 1.29 3.75; C7 -1.68 2.55 2.04; H8 -2.09 3.40 2.61; C9 -0.33 2.85 1.49; C10 1.06 2.86 2.04; H11 1.27 3.78 2.61; C12 1.53 1.62 2.79; H13 0.98 1.55 3.75; H14 2.59 1.74 3.05; C15 1.35 0.29 2.04; H16 1.76 -0.55 2.62; Pt(s) 0.14 -1.42 0.04; Pt(s) -0.19 1.42 -0.06; Pt(s) -2.43 -0.27 0.19; Pt(s) -2.75 2.56 0.19; Pt(s) -0.51 4.25 0.03; Pt(s) 2.09 3.11 0.19; Pt(s) 2.41 0.29 0.19"}, "run_times": ["a search for a fragment's poses with the learned potential PET-MAD (92 atoms): 1,157 s on 16 vCPUs (Intel Xeon).", "relaxations with a learned potential, and not DFT (92 atoms): 22 s on one shared H100.", "rev-vdW-DF2 relaxation of a slab, 3 runs (76 to 92 atoms): 85 to 302 s each on 16 vCPUs (AMD EPYC, Intel Xeon).", "rev-vdW-DF2 single point on a slab, with a search for lower electronic states, 3 runs (76 to 92 atoms): 26 to 535 s each on 16 vCPUs (AMD EPYC).", "r²SCAN+rVV10 single point on a slab, with a search for lower electronic states, 2 runs (76 to 92 atoms): 192 to 201 s each on 16 vCPUs (AMD EPYC).", "optB88-vdW single point on a slab, with a search for lower electronic states, 2 runs (76 to 92 atoms): 88 to 106 s each on 16 vCPUs (AMD EPYC).", "RPBE single point on a slab, with a search for lower electronic states, 2 runs (76 to 92 atoms): 51 to 88 s each on 16 vCPUs (AMD EPYC, Intel Xeon).", "rev-vdW-DF2 force constants of an adsorbate by finite differences in the DFT code, 3 runs (92 atoms): 732 to 1,341 s each on 16 vCPUs (AMD EPYC, Intel Xeon)."]}